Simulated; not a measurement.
{"formula": "LaSiTe3", "space_group": "P2_1/c", "property": "relaxed structure and formation energy", "method": {"name": "r²SCAN+rVV10", "program": "dft", "known_error": "On compounds with a large volume per atom in our tests, it missed measured formation enthalpies by 0.06 eV per atom and volumes by 1.7% on average. Its competing phases and elements may have used any of our builds. Put on one zero, their energies agreed within 0.13 meV per atom in nine of ten, but about one magnetic run in fifty ended in another state."}, "notes": ["A learned potential took the relaxation's first steps, and DFT finished it. No distortion of lower symmetry was looked for, except any that an order of spins or orbitals brings, so the crystal may be unstable against one.", "The values with spin–orbit coupling rest on a further run, with no atom moved. All the others leave it out.", "The hull is built from a list of measured and predicted phases of these elements, in the same method. Most of those were relaxed by a learned potential and then loosely by DFT, which in a few left the potential's cell as it was.", "A label such as Te1 counts that element's sites, in the structure's order.", "The formation energy is relative to double hcp La, diamond Si and trigonal Te.", "Our list of phases has no other structure of this formula, so none was compared.", "The gap in r²SCAN+rVV10 is typically 20 to 30% too narrow, by our tests.", "With spin–orbit coupling a gap in r²SCAN+rVV10 is usually too narrow, so it needn't be nearer the real one than the gap without."], "values": {"formation_energy_eV_per_atom": -1.016, "energy_above_hull_meV_per_atom": 1, "cohesive_energy_eV_per_atom": 4.33, "band_gap_eV": 1.66, "gap_is_direct": false, "least_direct_gap_eV": 1.83, "density_g_per_cm3": 5.69, "volume_Å3_per_atom": 32.1, "magnetic_order": "none", "formation_energy_with_spin_orbit_eV_per_atom": -1.008, "band_gap_with_spin_orbit_eV": 1.46, "least_direct_gap_with_spin_orbit_eV": 1.64, "dimensions_of_bonding": 3, "is_polar": false, "nearest_neighbours_Å": {"Si–Si": 2.31, "Si–Te": 2.49, "La–Te": 3.25}, "neighbours": {"La": "8 Te at 3.25 to 3.57 Å", "Si": "1 Si at 2.31 Å and 3 Te (1 at 2.49, 1 at 2.50 and 1 at 2.51 Å) [SiTe₃, with angles of 106, 114 and 117°]", "Te1": "1 Si at 2.50 Å and 3 La (1 at 3.35, 1 at 3.37 and 1 at 3.50 Å)", "Te2": "1 Si at 2.51 Å and 3 La (1 at 3.37, 1 at 3.43 and 1 at 3.57 Å)", "Te3": "1 Si at 2.49 Å and 2 La at 3.25 and 3.26 Å"}, "lowest_mixture_of_other_formulas": [{"formula": "LaTe2", "space_group": "P4bm", "share_of_atoms": 0.6, "formation_energy_eV_per_atom": -1.642, "structure_is_from": "the Materials Project"}, {"formula": "Si2Te3", "space_group": "P1", "share_of_atoms": 0.333, "formation_energy_eV_per_atom": -0.097, "structure_is_from": "our own calculations"}, {"formula": "Si", "share_of_atoms": 0.067}], "energy_above_that_mixture_meV_per_atom": 1}, "structure": {"cell": {"a": 7.375, "b": 8.463, "c": 12.472, "beta": 124.43}, "sites": [["La", "4e", 0.2092, 0.1228, 0.2505], ["Si", "4e", 0.1337, 0.5936, 0.0623], ["Te", "4e", 0.09, 0.1828, 0.9389], ["Te", "4e", 0.2887, 0.6892, 0.9397], ["Te", "4e", 0.4122, 0.0266, 0.777]], "relaxed_in": "r²SCAN+rVV10", "before_relaxation": {"source": "a calculated one from the Alexandria database", "space_group": "P2_1/c", "cell": {"a": 7.459, "b": 8.52, "c": 12.532, "beta": 124.74}, "sites": [["La", "4e", 0.2121, 0.1242, 0.2509], ["Si", "4e", 0.134, 0.5932, 0.0628], ["Te", "4e", 0.0889, 0.1825, 0.9381], ["Te", "4e", 0.2866, 0.6892, 0.9388], ["Te", "4e", 0.4165, 0.0276, 0.779]]}}, "notes_on_the_results": {"notes": ["Through its 8 Te, La shares edges with 4 La and 2 Si, and corners with 6 La and 4 Si. Through its 3 Te, Si shares edges with 2 La, and corners with 4 La.", "The relaxed crystal is itself among the listed phases, one from Alexandria.", "No moments survive from a start with parallel spins.", "The band gap is indirect, from a point near k = (0, 0.08, 0) to the zone-boundary point k = (0.5, 0, 0). The least direct gap lies at a point near k = (0.22, 0.08, −0.31). Here k is in the reciprocal axes of the conventional cell."]}, "run_times": {"relaxation_and_ground_state": ["The learned potential PET-MAD, first guess at the structure, which DFT may not use (20 atoms): 10 s on 4 vCPUs (AMD EPYC).", "r²SCAN+rVV10 single point (20 atoms, 18 k-points, spin-polarised): 9 s on 16 vCPUs (AMD EPYC).", "r²SCAN+rVV10 single point, 2 runs (20 atoms): 12 s (12 k-points) and 31 s (60 k-points) on 4 vCPUs (Intel Xeon 6975P-C).", "r²SCAN+rVV10 relaxation (20 atoms, 18 k-points, 6 steps): 25 s on 4 vCPUs (Intel Xeon 6975P-C).", "r²SCAN+rVV10 single point with band energies (20 atoms, 18 k-points, bands at 51 k-points): 29 s on 16 vCPUs (AMD EPYC).", "r²SCAN+rVV10 single point with band energies (20 atoms, 18 k-points, bands at 54 k-points): 3 s on one H100 GPU.", "r²SCAN+rVV10 single point with band energies (20 atoms, 18 k-points, bands at 20 k-points): 41 s on 4 vCPUs (Intel Xeon Platinum 8259CL).", "r²SCAN+rVV10+SOC single point with band energies (20 atoms, 12 k-points, bands at 14 k-points): 23 s on 16 vCPUs (AMD EPYC).", "r²SCAN+rVV10+SOC single point with band energies (20 atoms, 12 k-points, with a search for the band edges over many further k-points): 4 s on one H100 GPU.", "Together these used 24 vCPU-minutes and 8 s of an H100."]}}